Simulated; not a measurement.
{"formula": "HfV2O6", "space_group": "Cm", "property": "orbital make-up of the electronic states", "method": {"name": "r²SCAN+U (U = 1 eV on V), with Löwdin's projections of the states", "program": "our DFT code", "known_error": "In our tests on eleven compounds of Cr to Ni, VASP's U, which acts on other orbitals than our DFT code's, gave the d states 1 to 9 points more of the valence edge, in one made the lowest empty state another band's, and moved the d states' centre up by up to 0.4 eV and the anion's p down by up to 0.6 in the five where those were compared, while another choice of orbitals often changes a share by 10 to 60% of itself."}, "notes": ["Our DFT code projects the states on free atoms' orbitals, made orthogonal by Löwdin's method, and our own script averages over energy, so counts and shares are approximate.", "A shell's centre is the mean energy of the middle 80% of its filled states, over all its element's atoms, and its marks are the means around their 10% and 90% points. Its count includes its share of the bonds, so a formally empty shell has one too.", "What a shell has below the lowest energy that is counted, as in the 2s bands of N, O and F, is left out, so its count can be short.", "Energies are from the valence-band top, and states are counted down to −12 eV. A shell may have gaps between its marks, so its centre is a mean and needn't be a level. Weight in a distant band can pull a mark far out, and the centre too.", "The U lowers the filled states of the shell that it acts on and raises the empty ones, so these figures depend on its size.", "The shares of the highest filled and the lowest empty state are means over any states that are degenerate with them. Those within 0.3 eV can differ, since a flatter band nearby can outweigh that state.", "The rest of the states lies in shells that aren't named, such as most elements' outer s, or in no orbital, as between the atoms. Most metals' empty p shells aren't projected on, so their neighbours' counts and shares take in part of that weight.", "These states are calculated without spin–orbit coupling, which would split Hf 5d.", "The remaining notes are on the crystal's structure and ground state.", "r²SCAN+U can choose the wrong magnetic order, or give one to a crystal that really has none.", "A U can give moments to a compound with one d electron that really has none, as it does the metal SrVO₃, and VO₂, whose ions really pair."], "caution": "The crystal's structure or ground state is in some doubt; see the notes after the results.", "structure": {"cell": {"a": 9.669, "b": 3.629, "c": 6.523, "beta": 118.2}, "sites": [["Hf", "2a", 0, 0, 0], ["V", "2a", 0.163, 0, 0.608], ["V", "2a", 0.7994, 0, 0.3558], ["O", "2a", 0.0107, 0, 0.6846], ["O", "2a", 0.2335, 0, 0.3482], ["O", "2a", 0.3464, 0, 0.8814], ["O", "2a", 0.6282, 0, 0.0634], ["O", "2a", 0.7077, 0, 0.5732], ["O", "2a", 0.9496, 0, 0.2752]], "relaxed_in": "r²SCAN+U (U = 1 eV on V)", "starting_structure": "a calculated one from the Alexandria database"}, "values": {"filled_shells": {"Hf 5d": {"electrons_per_atom": 1.6, "centre_eV": -4.94, "lower_mark_eV": -6.4, "upper_mark_eV": -2.6}, "V 3d": {"electrons_per_atom": 2.9, "centre_eV": -3.78, "lower_mark_eV": -6.4, "upper_mark_eV": -0.2}, "O 2p": {"electrons_per_atom": 4.9, "centre_eV": -4.1, "lower_mark_eV": -6.3, "upper_mark_eV": -2.2}}, "shares_within_0.3_eV_of_the_valence_band_top_percent": {"V 3d": 71, "O 2p": 24, "Hf 5d": 2, "the rest": 2}, "shares_within_0.3_eV_of_the_conduction_band_bottom_percent": {"V 3d": 80, "O 2p": 13, "Hf 5d": 4, "the rest": 3}, "shares_of_the_highest_filled_state_percent": {"V 3d": 69, "O 2p": 27, "Hf 5d": 2, "the rest": 2}, "shares_of_the_lowest_empty_state_percent": {"V 3d": 84, "O 2p": 7, "Hf 5d": 7, "the rest": 2}}, "ground_state": {"method": "r²SCAN+U", "program": "our DFT code", "energy_above_hull_meV_per_atom": 70, "magnetic_order": "antiferromagnetic"}, "notes_on_the_results": {"notes": ["The remaining notes are on the crystal's structure and ground state.", "Another structure of this formula, one from Alexandria in space group C2/m, lies 13 meV per atom below the crystal.", "The electrons with a U may settle in several states, and this is the lowest that a search found in this cell."]}, "run_times": {"this_property": ["Our DFT code, r²SCAN+U single point with density of states (18 atoms, 120 k-points, 1,080-point k-mesh for the density of states, spin-polarised): 3.9 min on 16 vCPUs (AMD EPYC)."]}}